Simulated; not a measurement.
{"formula": "Cs2Mg3SnAs4", "space_group": "Cm", "property": "refractive index and optical absorption", "method": {"name": "r²SCAN+rVV10 by independent particles, moved to HSE06's gap, without excitons, local fields, phonons or spin–orbit coupling", "program": "dft"}, "caution": "Some of these results are doubtful; see the notes after them.", "values": {"refractive_index_at_589_nm": null, "onset_of_direct_absorption_at_1_per_μm_eV": null}, "structure": {"cell": {"a": 19.225, "b": 4.409, "c": 7.654, "beta": 113.5}, "sites": [["Cs", "2a", 0, 0, 0], ["Cs", "2a", 0.4961, 0, 0.5054], ["Mg", "2a", 0.1826, 0, 0.8412], ["Mg", "2a", 0.2907, 0, 0.615], ["Mg", "2a", 0.6804, 0, 0.3628], ["Sn", "2a", 0.7994, 0, 0.1513], ["As", "2a", 0.1407, 0, 0.4767], ["As", "2a", 0.3457, 0, 0.014], ["As", "2a", 0.6509, 0, 0.9892], ["As", "2a", 0.8447, 0, 0.5215]], "relaxed_in": "r²SCAN+rVV10", "starting_structure": "a calculated one, made by putting other elements into a structure from the Materials Project or the Crystallography Open Database and relaxing it with the learned potential PET-OMat"}, "ground_state": {"method": "r²SCAN+rVV10", "program": "dft", "energy_above_hull_meV_per_atom": 3, "magnetic_order": "none"}, "notes_on_the_results": {"notes": ["The unshifted direct gap is under 0.15 eV. The dipoles grow as one over that gap, and a shift doesn't shrink them, so the absorption near the edge can be far too high. So none of the figures in these notes is given as a value.", "Optical spectrum by independent particles, in the DFT code with r²SCAN+rVV10, without excitons, local fields, phonons or spin–orbit coupling. Every transition is moved up by 0.27 eV, which makes the least direct gap 0.35 eV, as in HSE06. That is also its band gap.", "The transition across r²SCAN+rVV10's least direct gap, at Γ, is weak: its Kane energy 2|p|²/m is 0.33 eV, as a mean over polarisations. The first one at that point whose mean Kane energy is 1 eV or more lies 1.26 eV higher.", "Averaged over polarisations, absorption reaches 1 per μm (10⁴ cm⁻¹) at 0.35 eV, which is at the band gap of 0.35 eV, and 10 per μm at 2.82 eV. At 589 nm (2.10 eV) it is 6.1 per μm.", "Some polarisation reaches 1 per μm at 0.35 eV, and at 1.28 eV all of them do, a spread of 0.94 eV. The first polarisation lies along b and the last perpendicular to the bc plane, 90° apart.", "Up to 7 eV, the mean ε₂, smoothed by 0.1 eV, has peaks of 2.7 at 0.5 eV and 11 at 5.2 eV.", "With the ions held, the mean permittivity is 9.31 in the static limit, for a long-wave index of 3.05 and a birefringence of 0.601. At 589 nm the mean refractive index is 2.92 (2.84 along b, 2.90 at 21° from a and 3.03 at 45° from c), with a birefringence of 0.186. That photon's energy lies above the direct gap, so the index there is the real part of a complex one, and can change fast with the wavelength. The mean index rises by 0.2048 from 656 to 486 nm, for an Abbe number of 9.4, which doesn't count, since the crystal absorbs at or near those wavelengths.", "Sunlight (AM1.5G) offers 67.8 mA/cm² above the band gap of 0.35 eV, of which a film 500 nm thick on a mirror, with no reflection at its front, absorbs 64.4. With only the radiative loss of a perfect absorber with that gap, the film's efficiency would be 6.7%.", "The shift exceeds the gap that it corrects, so the strength of the absorption near the edge is uncertain.", "The remaining notes are on the crystal's structure and ground state.", "In r²SCAN+rVV10, a gap as narrow as this crystal's is often half the real one, or less."], "on_the_method": {"known_error": "Our tests don't cover a spectrum that fails its checks."}}, "run_times": {"this_property": ["HSE06 single point with band energies, 3 runs (10 atoms, 48 k-points, bands at 5 k-points): 50 to 74 s each on 16 vCPUs (Intel Xeon), summing to 3.0 min.", "r²SCAN+rVV10 single point with independent-particle optics (10 atoms, 200 k-points, 100-point k-mesh for the optics, 114 bands, k·p interpolation between the k-points): 30 s on 16 vCPUs (AMD EPYC).", "r²SCAN+rVV10 single point with independent-particle optics (10 atoms, 200 k-points, 1 k-point for the optics, 14 empty bands): 25 s on 16 vCPUs (AMD EPYC).", "Together these used 63 vCPU-minutes."]}}